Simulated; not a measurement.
{"formula": "C3H10N2O5", "space_group": "Pna2_1", "property": "relaxed structure and formation energy", "method": {"name": "r²SCAN+rVV10", "program": "dft", "known_error": "On molecular and organic crystals with hydrogen in our tests, none with a Hubbard U, it put 14 formation energies 0.1 eV per atom below their measured enthalpies, and made volumes 5% too small, on average. Its competing phases and elements may have used any of our builds. Put on one zero, their energies agreed within 0.13 meV per atom in nine of ten, but about one magnetic run in fifty ended in another state."}, "notes": ["The hull is built from a list of measured and predicted phases of these elements, in the same method. Most of those were relaxed by a learned potential and then loosely by DFT, which in a few left the potential's cell as it was.", "The formation energy leaves out zero-point energy, which matters with so much hydrogen, and in our tests those of compounds rich in N–H bonds lay 0.06 to 0.19 eV per atom below their measured enthalpies.", "The cohesive energy is relative to free atoms, and not to free molecules.", "An organic compound can lie far above the hull and still keep, since its bonds change only over high barriers.", "The groups are judged by their atoms' distances, and leave out bonds to metals.", "A label such as C1 counts that element's sites, in the structure's order.", "The formation energy is relative to graphite, H₂ molecules, O₂ molecules and N₂ molecules.", "Our list of phases has no other structure of this formula, so none was compared.", "In a crystal of molecules, the gap in r²SCAN+rVV10 was typically 35 to 45% narrower than by G₀W₀ in our tests."], "structure": {"cell": {"a": 8, "b": 7.337, "c": 10.67}, "sites": [["C", "4a", 0.0089, 0.0511, 0], ["C", "4a", 0.136, 0.1603, 0.079], ["C", "4a", 0.2064, 0.5405, 0.5854], ["H", "4a", 0.0489, 0.6204, 0.9461], ["H", "4a", 0.0371, 0.6078, 0.2093], ["H", "4a", 0.0494, 0.0986, 0.2451], ["H", "4a", 0.1441, 0.809, 0.8903], ["H", "4a", 0.1619, 0.5984, 0.3364], ["H", "4a", 0.1667, 0.285, 0.0284], ["H", "4a", 0.1733, 0.6078, 0.8193], ["H", "4a", 0.1879, 0.7679, 0.2326], ["H", "4a", 0.2407, 0.1406, 0.4618], ["H", "4a", 0.2449, 0.5598, 0.1933], ["O", "4a", 0.0292, 0.0489, 0.8833], ["O", "4a", 0.0763, 0.209, 0.198], ["O", "4a", 0.0987, 0.0382, 0.5605], ["O", "4a", 0.1211, 0.5215, 0.4877], ["O", "4a", 0.1771, 0.4617, 0.6881], ["N", "4a", 0.1566, 0.6718, 0.905], ["N", "4a", 0.1569, 0.6327, 0.2421]], "relaxed_in": "r²SCAN+rVV10", "before_relaxation": {"source": "a measured one from the Crystallography Open Database", "space_group": "Pna2_1", "cell": {"a": 8.012, "b": 7.638, "c": 10.842}, "sites": [["C", "4a", 0.0094, 0.0474, 0], ["C", "4a", 0.1396, 0.1498, 0.0748], ["C", "4a", 0.2026, 0.5343, 0.5804], ["H", "4a", 0.054, 0.629, 0.9385], ["H", "4a", 0.056, 0.614, 0.2185], ["H", "4a", 0.058, 0.11, 0.2285], ["H", "4a", 0.139, 0.769, 0.9005], ["H", "4a", 0.16, 0.604, 0.3175], ["H", "4a", 0.162, 0.255, 0.0315], ["H", "4a", 0.188, 0.619, 0.8315], ["H", "4a", 0.193, 0.763, 0.2345], ["H", "4a", 0.221, 0.143, 0.4545], ["H", "4a", 0.245, 0.582, 0.1965], ["O", "4a", 0.0257, 0.0445, 0.8853], ["O", "4a", 0.0829, 0.1981, 0.1932], ["O", "4a", 0.0964, 0.0364, 0.5599], ["O", "4a", 0.123, 0.5141, 0.4823], ["O", "4a", 0.1688, 0.4623, 0.6813], ["N", "4a", 0.1583, 0.6664, 0.9009], ["N", "4a", 0.1626, 0.6393, 0.2418]]}}, "values": {"formation_energy_eV_per_atom": -0.775, "energy_above_hull_meV_per_atom": 71, "cohesive_energy_eV_per_atom": 4.29, "band_gap_eV": 4.5, "gap_is_direct": false, "least_direct_gap_eV": 4.52, "density_g_per_cm3": 1.63, "volume_Å3_per_atom": 7.83, "magnetic_order": "none", "covalent_groups_of_non_metals_per_formula_unit": {"C3H2O5": 1, "NH4": 2}, "dimensions_of_bonding": 0, "is_polar": true, "nearest_neighbours_Å": {"H–O": 0.98, "H–N": 1.02, "C–H": 1.09, "C–O": 1.25}, "neighbours": {"C1 and C3": "2 O at 1.25 to 1.26 Å (125 to 126° apart) and 1 C at 1.54 Å", "C2": "1 H at 1.09 Å, 1 O at 1.40 Å and 2 C at 1.54 Å", "H1, H2, H4, H7, H8 and H10": "1 N at 1.02 to 1.04 Å, facing 1 O at 1.76 to 1.99 Å (N–H···O 151 to 168°)", "H3": "1 O at 0.98 Å, facing 1 O at 1.93 Å (O–H···O 158°)", "H5 and H9": "1 N at 1.04 to 1.05 Å, facing 1 O at 1.72 to 1.74 Å (N–H···O 165 to 166°)", "H6": "1 C at 1.09 Å", "O1, O3, O4 and O5": "1 C at 1.25 to 1.26 Å", "O2": "1 H at 0.98 Å and 1 C at 1.40 Å", "N1 and N2": "4 H at 1.02 to 1.05 Å"}, "lowest_mixture_of_other_formulas": [{"formula": "(NH4)4(CO3)(HCO3)2·H2O", "space_group": "Fmm2", "share_of_atoms": 0.925, "formation_energy_eV_per_atom": -0.915, "structure_is_from": "the Materials Project"}, {"formula": "C", "share_of_atoms": 0.075}], "energy_above_that_mixture_meV_per_atom": 71}, "measured": ["Measured at 295 K: a = 8.012 Å, b = 7.638 Å and c = 10.842 Å (Taka and Kashino, Acta Crystallographica C, 1998; COD 2007577). The relaxed volume is 5.6% smaller. In the measured cell, the relaxed fractional coordinates put every atom but H within 0.11 Å of its measured place, and every H within 0.34 Å. A measured place of H is often rough, above all where it was found with X-rays, which hardly see H and put it too near the atom that it is bonded to.", "Measured: volume 8.29 Å³/atom (295 K, diffraction)."], "notes_on_the_results": {"notes": ["DFT reaches this structure both by itself and after a learned potential has taken the relaxation's first steps. No distortion of lower symmetry was looked for, except any that an order of spins or orbitals brings, so the crystal may be unstable against one.", "Its volume ends 6% smaller than in the measured structure from which it began. The calculation leaves out thermal and zero-point expansion.", "The strongest bonds, judged by their lengths, form separate C₃H₂O₅ and NH₄ groups, and the shortest contact between those is H–O at 1.72 Å. Between atoms other than H it is O–N at 2.75 Å.", "No moments survive from a start with parallel spins.", "The band gap is indirect, from a point near k = (0.22, 0, 0) to Γ. At their nearest, the two edges' k-points lie 0.17 Å⁻¹ apart. The least direct gap lies at Γ. Here k is in the reciprocal axes of the conventional cell."]}, "run_times": {"relaxation_and_ground_state": ["The learned potential PET-MAD, first guess at the structure, which DFT may not use (80 atoms): 35 s on 4 vCPUs (AMD EPYC).", "r²SCAN+rVV10 single point, 2 runs (80 atoms, 3×3×3 k-mesh, spin-polarised): 15 to 43 s each on 16 vCPUs.", "r²SCAN+rVV10 relaxation, 4 runs (80 atoms): from 14 s (12 k-points, 6 steps) to 54 s (12 k-points, 11 steps) on 16 vCPUs, summing to 2.5 min.", "r²SCAN+rVV10 single point with band energies, 3 runs (80 atoms, 3×3×3 k-mesh): from 25 s (bands at 6 k-points) to 28 s (bands at 10 k-points) on 16 vCPUs, summing to 81 s.", "Together these used 79 vCPU-minutes."]}}